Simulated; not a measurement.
{"formula": "Rb2Pd(NO2)2Cl2", "space_group": "Cmce", "property": "electric field gradients and quadrupole couplings", "method": {"name": "r²SCAN", "program": "dft", "known_error": "In our tests on 74 crystals, 83 quadrupole couplings of various elements lay typically 10% from the measured ones, and within 25% four times in five, though small ones can be far off."}, "notes": ["The gradients are for atoms at rest. Vzz is the tensor's principal value of largest size. A coupling is the size of eQVzz/h, for the isotope's tabulated quadrupole moment Q (Stone, IAEA, INDC(NDS)-0833, 2021).", "The remaining notes are on the crystal's structure and ground state.", "In our tests on compounds of Rh, Ir, Pd, Pt or Au with oxygen or a halogen, the gap in r²SCAN was typically 30 to 50% narrower than HSE06's, which may itself be too wide."], "values": {"sites": {"Rb": {"Vzz_1e21_V_per_m2": 1.42, "asymmetry": 0.67, "isotope": "87Rb", "quadrupole_coupling_size_MHz": 4.57, "highest_NQR_line_MHz": 2.45}, "Pd": {"Vzz_1e21_V_per_m2": null}, "N": {"Vzz_1e21_V_per_m2": -7.69, "asymmetry": 0.31, "isotope": "14N", "quadrupole_coupling_size_MHz": 3.8, "highest_NQR_line_MHz": 3.14}, "Cl": {"Vzz_1e21_V_per_m2": 16.8, "asymmetry": 0.21, "Vzz_axis": "towards a neighbouring Pd", "isotope": "35Cl", "quadrupole_coupling_size_MHz": 33.2, "highest_NQR_line_MHz": 16.7}, "O": {"Vzz_1e21_V_per_m2": -20.5, "asymmetry": 0.63, "isotope": "17O", "quadrupole_coupling_size_MHz": 12.7, "highest_NQR_line_MHz": 3.57}}}, "structure": {"cell": {"a": 15.186, "b": 7.646, "c": 7.745}, "sites": [["Rb", "8d", 0.3632, 0, 0], ["Pd", "4a", 0, 0, 0], ["N", "8d", 0.1332, 0, 0], ["Cl", "8f", 0, 0.2146, 0.2151], ["O", "16g", 0.1741, 0.104, 0.9075]], "relaxed_in": "r²SCAN", "starting_structure": "a measured one from the Crystallography Open Database"}, "ground_state": {"method": "r²SCAN", "program": "dft", "energy_above_hull_meV_per_atom": 48, "magnetic_order": "none"}, "notes_on_the_results": {"notes": ["In 10²¹ V/m², Vzz comes out as −13.7 (asymmetry 0.53) at Pd. That isn't given as a value, since it's what is left of large parts that cancel, on which our codes have disagreed.", "By Löwdin's projections, Cl's p orbital along the axis of Vzz holds 1.67 electrons, and the two across it 1.96 each on average. These counts move charge from anions to cations, so they compare only between sites with like neighbours, and to about 0.03 electron. In our tests such counts followed large changes of a gradient, but not always those of about 10%."]}, "run_times": {"this_property": ["r²SCAN single point with electric field gradients (22 atoms, 90 k-points): 22 s on 4 vCPUs (AMD EPYC).", "r²SCAN single point (22 atoms, 90 k-points): 28 s on 4 vCPUs (AMD EPYC).", "Together these used 3.3 vCPU-minutes."]}}